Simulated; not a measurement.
{"formula": "CuAsO4", "space_group": "C2/m", "property": "point defect", "of": {"defect": "interstitial H"}, "method": {"name": "DD-RSH-CAM supercell at one k-point, with the atoms held where r²SCAN+rVV10 left them after a search in PBEsol, and corrected for its size", "program": "VASP 6.6.1, with our DFT code for the band gap and the permittivities, and pydefect 0.10.1 for the correction"}, "notes": ["Charges from +1 to −1 were calculated, in a supercell of 72 atoms whose images lie 9.6 Å apart. There, at one mean-value k-point, away from Γ, VASP relaxed 13 defect structures with PBEsol, and then, with r²SCAN+rVV10, the best at each charge that the defect held. A relaxation stops, often at its first step in the second functional, once it is predicted to gain under 4 meV more in the first or 8 meV in the second, and that gain is counted. One that runs out of steps may have up to 50 meV left. The size correction (after Kumagai and Oba) uses a static permittivity of 4.5 to 18.0 by axis.", "The remaining notes are on the crystal's structure and ground state.", "In our tests on oxides and fluorides of Cu or Ag that is beyond divalent, the gap in r²SCAN+rVV10 was typically 45 to 65% narrower than HSE06's, which may itself be too wide."], "caution": "Some of these results are doubtful; see the notes after them.", "structure": {"cell": {"a": 9.242, "b": 2.711, "c": 5.917, "beta": 122.2}, "sites": [["Cu", "2a", 0, 0, 0], ["As", "2d", 0, 0.5, 0.5], ["O", "4i", 0.1514, 0, 0.586], ["O", "4i", 0.4394, 0, 0.1384]], "relaxed_in": "r²SCAN+rVV10", "starting_structure": "a calculated one from the Alexandria database"}, "values": {"host_band_gap_eV": 3.26, "stable_charges": null, "transition_levels": null}, "ground_state": {"method": "r²SCAN+rVV10", "program": "our DFT code", "energy_above_hull_meV_per_atom": 95, "magnetic_order": "none"}, "notes_on_the_results": {"notes": ["VASP then ran DD-RSH-CAM on three of the defect's structures and on the perfect cell, with the atoms held. Those are the states that were stable in r²SCAN or might become so, and the hybrid hasn't tested any other charge. The valence-band top is the perfect cell's highest level, moved by r²SCAN's step from its k-point to the true top, and the gap of 3.3 eV is DD-RSH-CAM's by our DFT code. DD-RSH-CAM's share of exact exchange falls from 100% at short range to 14% at long range, which is the inverse of the crystal's electronic permittivity, and is half way between at 0.3 Å. In our tests DD-RSH-CAM gives Cu₂O its measured gap, but makes those of CuCl, CuBr and CuI 0.5 to 0.8 eV too wide.", "The defect seems to be neutral at every Fermi level, with no level found in the gap. No positive state was found to be stable in the gap (though the crossing (+1/0) lies only 0.33 eV inside the valence band). No negative state was found to be stable in the gap.", "Counting from the valence-band top, the study from r²SCAN+rVV10's energies, in HSE06's gap of 2.1 eV, has (+1/0) at 1.50 eV. That puts (+1/0) 0.65 eV below HSE06's conduction-band bottom.", "At a charge of 0, with one unpaired electron, it has 1 O at 1.00 Å.", "At a charge of 0, DD-RSH-CAM leaves a force of 1.9 eV/Å, net of any in the perfect cell, on an atom, so that state might gain up to some tenths of an eV by relaxing.", "At a charge of 0 the host's own atoms have taken moments in the hybrid, which the runs without spin lack. That can make it far too stable, so these levels and energies can't be trusted.", "In our runs such a defect very seldom keeps an odd electron at every Fermi level, so another stable charge and its level may well have been missed. Only its likeliest places were calculated, so a lower one may have been missed. Only the nearest neighbours are listed, so longer bonds may be left out.", "The remaining notes are on the crystal's structure and ground state.", "Another structure of this formula, one built by analogy with a form of AuAsO₄, in space group C2/c, lies 16 meV per atom below the crystal."], "on_the_method": {"known_error": "This sort of defect wasn't checked systematically, but donors' levels deeper than 0.1 eV were 0.4 eV from measured ones on average, and anion vacancies' 0.2 eV."}}, "run_times": {"this_property": ["Our DFT code, r²SCAN DFPT permittivity and Born charges with their ground state (6 atoms, 400 k-points, further k-points of its own for the field's response): 12 s on 16 vCPUs (AMD EPYC).", "Our DFT code, RPA@r²SCAN dielectric matrix at one q-point with its ground state (6 atoms, 9 k-points, 563 empty bands, 150 eV screening cutoff): 11 s on 4 vCPUs (Intel Xeon).", "Our DFT code, DD-RSH-CAM single point (6 atoms, 240 k-points): 47 s on 16 vCPUs (Intel Xeon).", "Our DFT code, DD-RSH-CAM's screened stand-in single point with band energies, 2 runs (6 atoms, 240 k-points): 40 s (bands at 1 k-point) and 57 s (bands at 5 k-points) on 16 vCPUs.", "Our DFT code, r²SCAN single point, 2 runs (6 atoms): 6 s (144 k-points) and 8 s (675 k-points) on 4 vCPUs (AMD EPYC).", "Our DFT code, r²SCAN single point with band energies, 3 runs (6 atoms, 400 k-points): from 7 s (bands at 33 k-points) to 16 s (bands at 498 k-points) on 4 vCPUs (AMD EPYC), summing to 31 s.", "Our DFT code, HSE06 single point with band energies (6 atoms, 240 k-points, bands at 5 k-points): 69 s on 16 vCPUs (AMD EPYC).", "Our DFT code, r²SCAN single point with band energies (6 atoms, 288 k-points, bands at 4 k-points): 8 s on 4 vCPUs (AMD EPYC).", "Our DFT code, r²SCAN DFPT Γ-point phonons, permittivity and Born charges with their ground state (6 atoms, 400 k-points, further k-points of its own for the field's response): 18 s on 16 vCPUs (AMD EPYC).", "pydefect, finite-size charge corrections, 21 runs: 2 to 4 s each on 4 vCPUs (AMD EPYC), summing to 65 s.", "Its runs, timed or not, include those on the perfect crystal, and the semilocal search for the defect's structures."]}}